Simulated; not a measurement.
{"formula": "K3BaPu2O9", "space_group": "Cm", "property": "effective masses", "method": {"name": "r²SCAN without spin–orbit coupling or phonons, as the bare bands' conductivity masses, averaged over each edge's carriers at 300 K", "program": "The DFT code and BoltzTraP2 26.3.1"}, "notes": ["A carrier's mass is the harmonic mean over directions.", "The distance to the next band is the least at one k-point, among the states within 0.1 eV of the edge.", "A density-of-states mass is that of one band with both spins which would hold as many carriers.", "The moments are held in their order, which a real crystal may have lost at 300 K. Another order, even of nearly the same energy, can halve or double a heavy mass.", "Values are capped at 50 mₑ. A heavier mass is only rough, and the interpolation's noise can make it far too light.", "In reality an actinide's 5f bands are much changed by spin–orbit coupling and by correlation, which are left out, so the figures for any edge that is made of them are only a rough guide.", "Coordinates of k are in the reciprocal axes of the conventional cell.", "The remaining notes are on the crystal's structure and ground state.", "A partly filled 5f shell has several states in r²SCAN, and a calculation can end in one that is up to 0.1 eV per atom above the lowest, with another gap and another ranking of the magnetic orders. An order of the 5f electrons can distort a crystal far more here than it really does: in our tests it strained a cubic one by 3.5%.", "r²SCAN puts the filled 5f levels of plutonium too high and the empty ones too low, so the real gap may be much wider than r²SCAN's, as it was by 1.5 to 2 eV in our tests of three dioxides.", "With spin–orbit coupling a gap in r²SCAN is usually too narrow, so it needn't be nearer the real one than the gap without.", "r²SCAN can choose the wrong magnetic order, or give one to a crystal that really has none."], "caution": "Some of these results are doubtful; see the notes after them.", "values": {"electron_mass_mₑ": 6.7, "electron_masses_by_direction_mₑ": {"along b": 4.0, "along a": 5.2, "along c": "over 50"}, "electron_density_of_states_mass_mₑ": 4.7, "effective_density_of_conduction_states_at_300_K_per_cm3": 2.5e+20, "conduction_bottom_at": "zone-boundary point k = (0, 0, 0.5)", "distance_to_the_next_conduction_band_of_its_spin_eV": 0.15, "distance_to_the_conduction_bottom_of_the_other_spin_eV": 0.16, "hole_mass_mₑ": 10, "hole_masses_by_direction_mₑ": {"at 2° from a": 7.0, "along b": 7.3, "at 2° from the normal to the ab plane": "over 50"}, "hole_density_of_states_mass_mₑ": 5.0, "effective_density_of_valence_states_at_300_K_per_cm3": 2.8e+20, "valence_top_at": "zone-boundary point k = (1, 0, −0.5)", "distance_to_the_next_valence_band_of_its_spin_eV": 0.84, "distance_to_the_valence_top_of_the_other_spin_eV": 1.16}, "structure": {"cell": {"a": 10.716, "b": 6.165, "c": 7.753, "beta": 90.72}, "sites": [["K", "2a", 0, 0, 0], ["K", "2a", 0.3249, 0, 0.3284], ["K", "2a", 0.6591, 0, 0.6787], ["Ba", "2a", 0.9954, 0, 0.5035], ["Pu", "2a", 0.335, 0, 0.8502], ["Pu", "2a", 0.6655, 0, 0.1496], ["O", "2a", 0.2098, 0, 0.672], ["O", "2a", 0.4746, 0, 0.0373], ["O", "2a", 0.8315, 0, 0.2611], ["O", "4b", 0.1115, 0.2797, 0.3084], ["O", "4b", 0.223, 0.2645, 0.9859], ["O", "4b", 0.4302, 0.227, 0.7269]], "relaxed_in": "r²SCAN", "starting_structure": "a calculated one from the Alexandria database"}, "ground_state": {"method": "r²SCAN", "program": "dft", "energy_above_hull_meV_per_atom": 77, "magnetic_order": "ferrimagnetic", "kind_of_order_is_decided_in_this_method": false}, "notes_on_the_results": {"notes": ["Electrons, whose edge lies at the zone-boundary point k = (0, 0, 0.5): 4.00 mₑ along b, 5.23 along a and 140 along c, with a harmonic mean of 6.69. Their density-of-states mass, that of one band with both spins which would hold as many carriers as all their valleys do, is 4.67 mₑ. At the edge's own wavevector, the next band of its spin lies 0.32 eV higher. Among the states within 0.1 eV of the edge, that vertical distance falls to about 0.15 eV. The other spin's edge lies about 0.16 eV higher.", "Holes, whose edge lies at the zone-boundary point k = (1, 0, −0.5): 6.99 mₑ at 2° from a, 7.27 along b and 66 at 2° from the normal to the ab plane, with a harmonic mean of 10.1. Their density-of-states mass, that of one band with both spins which would hold as many carriers as all their valleys do, is 4.99 mₑ. At the edge's own wavevector, the next band of its spin lies 0.95 eV lower. Among the states within 0.1 eV of the edge, that vertical distance falls to about 0.84 eV. The other spin's edge lies about 1.16 eV lower.", "HSE06 puts the conduction bottom at zone-boundary point k = (1, 0, 0), so the electrons' masses may differ from these.", "The gap of these bands, 0.63 eV, is well under HSE06's, 2.48, so their edges may be other states than the real ones, or have other shapes.", "The remaining notes are on the crystal's structure and ground state.", "The crystal's relaxation moved far from the starting structure.", "The crystal's relaxation began in space group P-3m1 with 15 atoms in the primitive cell, and didn't keep that symmetry.", "The ground state's moments on plutonium are the spins alone, without the orbital moments that spin–orbit coupling brings. The real moments on plutonium, and their order, may be quite different, or they may vanish.", "The magnetic order is undecided, since the lowest states are too close to rank with confidence."], "on_the_method": {"known_error": "We have no test on magnets or on bands as narrow as its electrons' and holes', whose masses depend strongly on the functional, and whose real carriers often hop as small polarons."}}, "run_times": {"this_property": ["r²SCAN single point with band energies, 4 runs (15 atoms, 144 k-points, spin-polarised): from 42 s (bands at 145 k-points) to 1.9 min (bands at 320 k-points) on 16 vCPUs, summing to 4.7 min.", "BoltzTraP2, band interpolation and Boltzmann transport (15 atoms, 8 bands, 174 irreducible k-points): 4 s on 4 vCPUs (AMD EPYC).", "Together these used 76 vCPU-minutes."]}}